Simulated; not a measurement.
{"material": "amorphous Si₈₁La₁₉ oxynitride with 16% N", "nominal_atomic_percent": {"La": 6.87, "N": 10.21, "O": 53.61, "Si": 29.31}, "how_its_cells_were_made": "The learned potential PET-MAD-S 1.6 cooled 6 melts of about 101 atoms (starting temperature 3800 to 4400 K) at 83 to 97 K/ps, with its pressure corrected to DFT's, to 45% of their starting temperature, and then to 300 K in a few ps. VASP, in r²SCAN+rVV10 without spin, then relaxed each glass's atoms and volume at 0 K. Springs kept the hot anions from pairing. So fast a quench leaves more disorder than a real glass has, and the composition may really crystallise or unmix.", "cell": "Number 6 of 6. One cell's values scatter about the glass's.", "atoms_in_the_cell": {"La": 7, "N": 11, "O": 54, "Si": 30}, "structure": {"method": "A learned potential's quench, last relaxed in r²SCAN+rVV10 by our DFT code.", "cubic_cell_side_angstrom": 11.333, "positions_angstrom": {"La": [[10.47, 3.36, 4.31], [1.89, 1.28, 10.78], [4.46, 8.5, 3.76], [5.15, 2.34, 8.92], [10.15, 9.62, 5.77], [6.39, 10.58, 6.16], [4.29, 7.72, 8.18]], "N": [[6.72, 7.17, 8.24], [0.6, 8.1, 9.94], [0.13, 4.05, 0.9], [6.98, 4.52, 1.51], [9.26, 2.91, 2.22], [10.7, 5.36, 3.21], [2.18, 1.01, 6.44], [3.86, 9.78, 1.74], [7.13, 6.64, 10.96], [4.52, 8.2, 10.63], [0.32, 0.84, 4.22]], "O": [[7.37, 3.92, 6.7], [2.9, 11.06, 4.0], [8.11, 9.24, 1.52], [9.95, 4.09, 7.02], [8.48, 2.44, 8.44], [1.31, 10.7, 2.01], [11.3, 6.87, 1.05], [2.41, 10.03, 10.67], [3.75, 3.27, 6.73], [1.4, 10.14, 5.88], [9.32, 7.28, 9.39], [3.77, 5.91, 6.79], [6.77, 8.78, 3.79], [5.53, 8.29, 6.2], [7.38, 6.35, 5.64], [4.17, 6.39, 3.36], [9.14, 0.11, 9.17], [7.9, 0.09, 3.02], [4.37, 1.18, 10.77], [2.55, 3.3, 11.2], [5.84, 7.81, 1.63], [4.78, 3.1, 1.35], [8.65, 0.33, 6.57], [2.25, 7.97, 0.8], [10.19, 10.55, 2.57], [2.71, 2.06, 8.73], [10.28, 1.98, 10.82], [5.79, 0.66, 1.61], [2.87, 4.5, 4.61], [1.24, 10.6, 8.51], [1.13, 3.6, 7.16], [6.72, 2.39, 3.27], [8.86, 0.1, 0.47], [5.61, 0.2, 4.3], [4.78, 5.67, 0.41], [11.21, 10.81, 10.62], [0.09, 1.49, 1.6], [0.17, 5.47, 5.62], [1.73, 5.74, 10.86], [0.07, 5.95, 8.28], [5.45, 4.54, 5.15], [8.0, 4.28, 4.15], [5.91, 3.72, 10.39], [6.64, 0.63, 8.15], [3.17, 1.11, 1.72], [3.66, 10.05, 7.44], [8.09, 6.82, 2.31], [8.02, 8.84, 6.41], [9.33, 5.36, 0.59], [10.85, 8.48, 7.55], [1.66, 6.73, 3.86], [2.36, 4.91, 2.02], [8.28, 5.02, 8.96], [10.69, 7.85, 4.55]], "Si": [[7.88, 5.88, 0.99], [7.01, 4.81, 5.37], [9.84, 0.41, 10.58], [7.72, 3.5, 2.66], [0.97, 9.76, 9.9], [8.73, 10.66, 1.88], [7.24, 8.19, 2.39], [10.8, 7.45, 8.74], [3.96, 4.66, 5.82], [0.09, 6.48, 4.25], [10.44, 2.69, 1.02], [2.24, 10.74, 7.22], [1.67, 0.23, 4.99], [3.41, 9.01, 0.3], [4.59, 1.54, 0.99], [0.08, 4.86, 7.11], [0.11, 0.24, 2.65], [1.77, 4.47, 0.57], [2.88, 10.95, 2.35], [6.45, 0.81, 3.09], [7.83, 6.58, 9.36], [10.66, 5.46, 1.53], [8.25, 0.87, 8.03], [5.58, 4.25, 0.55], [6.99, 7.6, 6.63], [2.79, 5.62, 3.4], [1.14, 7.17, 11.32], [2.37, 2.51, 7.23], [8.53, 3.93, 7.84], [5.51, 7.13, 0.14]]}}, "density": {"method": "The volume that VASP's r²SCAN+rVV10 gave after the learned potential's quench.", "known_error": "It was 4% from the measured density (root mean square) in 45 oxide glasses and dense films.", "g_per_cm3": 3.23}, "thermal_conductivity": {"method": "Calculated by the harmonic theory of Allen and Feldman, in r²SCAN+rVV10 without spin, by our plane-wave PAW DFT code. That relaxed the cell's atoms again at its volume, to 0.003 eV/Å, and found its force constants by perturbation theory, at 500 eV and Γ. They were interpolated to 4×4×4 wavevectors, with the long-ranged forces of the Born charges. A mode's diffusivity sums its couplings to the others by the heat flux, and we gave that sum's delta function a Gaussian's standard deviation of 1.4 meV, which is four spacings of the lower half of the modes. The modes have Bose–Einstein statistics, and the structure is frozen at every temperature. Anharmonicity, the long free paths of sound waves, any electrons' heat and a film's interfaces are left out.", "known_error": "It usually reads low, and it failed its check on films. For about 55 bulk oxide glasses at room temperature, it gave a median 0.8 of the measured value, and 0.65 to 1.1 for eight in ten. About a quarter of those were measured as diffusivities, which we multiplied by our own heat capacities. For 19 oxide and nitride films the median was 0.8 too, but that range was 0.5 to 1.6, and it predicted the changes between one laboratory's films no better than assuming none. In–Zn and In–Ga–Zn oxides read 0.45 to 0.75, and no oxide of Hf or Zr could be checked. Other temperatures are nearly unchecked, and the cold values can be much lower still, as Si₃N₄'s was at 100 K.", "cautions": ["Some of these results are doubtful; see the notes after them."], "at_300_k_w_per_m_k": 0.772, "along_x_y_and_z_at_300_k_w_per_m_k": [0.798, 0.81, 0.708], "by_temperature_w_per_m_k": {"100 K": 0.363, "150 K": 0.514, "200 K": 0.625, "250 K": 0.708, "300 K": 0.772, "400 K": 0.861, "500 K": 0.917, "600 K": 0.953}, "notes_on_the_results": {"cautions": ["In this cell, some interpolated modes away from Γ are imaginary, and are left out."]}}, "dielectric_response": {"method": "Perturbation theory in r²SCAN+rVV10 by our DFT code, on a shifted 2×2×2 mesh, with the ions' part from the harmonic modes at Γ. One soft mode can dominate that part in a cell.", "known_error": "These weren't themselves checked against measurements. In 356 oxide cells both constants were a median 2% above those of a method in VASP, whose static constant erred by about 25% against measured oxides. That one was 1.6 to 1.8 times too high for five of nine films with much La or Zr, and only 0.4 to 0.6 of the four highest measured constants, those of Nb₂O₅, SrTa₂O₆, LaLuO₃ and a bismuth borate.", "electronic_dielectric_constant": 2.8, "static_dielectric_constant": 7.35, "mean_born_charges_e": {"La": 3.78, "N": -2.2, "O": -1.85, "Si": 3.25}}, "run_times": ["r²SCAN+rVV10 relaxation, perturbation theory with a field and Allen–Feldman sums in our DFT code (102 atoms): 450 s on 16 vCPUs (AMD EPYC)."]}